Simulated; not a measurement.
{"formula": "SrAu5Sb2", "space_group": "Immm", "property": "Mössbauer parameters", "of": {"nucleus": "121Sb"}, "method": {"name": "r²SCAN", "program": "dft", "known_error": "In our tests its isomer shifts missed 16 measured ones by 0.5 mm/s on average, and its quadrupole couplings missed 83 measured ones of various elements, three of them Sb's, by 10% in the median."}, "notes": ["The parameters are for atoms at rest. Velocities are for the γ ray of 37.13 keV. The coupling is eQVzz, for the ground level's tabulated quadrupole moment Q of −543 mb (Stone, IAEA, INDC(NDS)-0833, 2021).", "The isomer shift is against InSb, from the density at the nucleus by a straight line that is fitted to the measured shifts of 16 sites. In our tests that line put InSb itself at +0.47 mm/s, and not at zero. How well it ranks similar crystals hasn't been tested.", "Spin–orbit coupling is left out, which can move the gradients at and beside Au and Sb. In our tests it moved some heavy elements' by next to nothing, and Bi's in Bi₂Se₃ by over half."], "caution": "Some of these results are doubtful; see the notes after them.", "values": {"sites": {"Sb": {"isomer_shift_mm_per_s": -0.58, "quadrupole_coupling_mm_per_s": -0.59, "Vzz_1e21_V_per_m2": 1.34, "asymmetry": 0.2, "Vzz_axis": "along c (towards a neighbouring Au)"}}}, "structure": {"cell": {"a": 4.452, "b": 7.297, "c": 11.376}, "sites": [["Sr", "2a", 0, 0, 0], ["Au", "2d", 0.5, 0, 0.5], ["Au", "8l", 0, 0.1944, 0.3774], ["Sb", "4j", 0.5, 0, 0.2536]], "relaxed_in": "r²SCAN", "starting_structure": "a calculated one from the Alexandria database"}, "ground_state": {"method": "r²SCAN", "program": "dft", "energy_above_hull_meV_per_atom": 65, "magnetic_order": "none"}, "notes_on_the_results": {"notes": ["At Sb, a coarser mesh of k-points changes the quadrupole coupling by 0.10 mm/s.", "By Löwdin's projections, Sb's valence shell holds 1.74 s and 3.66 p electrons, of which the p orbital along the axis of Vzz holds 1.20 electrons, and the two across it 1.23 each on average. These counts move charge from anions to cations, so they compare only between sites with like neighbours, and to about 0.03 electron. In our tests an imbalance of under 0.2 electron followed the gradient poorly. In a few test crystals an s electron was worth about −19 mm/s of shift, and a p electron +1."]}, "run_times": {"this_property": ["r²SCAN single point with electric field gradients, 2 runs (8 atoms): 12 s (1,080 k-points) and 22 s (2,400 k-points) on 16 vCPUs (AMD EPYC).", "r²SCAN single point (8 atoms, 540 k-points): 36 s on 4 vCPUs (AMD EPYC).", "Together these used 11 vCPU-minutes."]}}